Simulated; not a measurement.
{"material": "amorphous As₂₉Ge₁₅S₄₆Te₁₀", "nominal_atomic_percent": {"As": 29.0, "Ge": 15.0, "S": 46.0, "Te": 10.0}, "how_its_cells_were_made": "A learned potential (a NEP) cooled 6 melts of about 100 atoms (starting temperature 1200 K) at 0.7 K/ps, under 0.3 GPa, and another, PET-MAD, annealed them. VASP, in r²SCAN+rVV10 without spin, then relaxed each glass's atoms and volume at 0 K. The melts were cooled under a load, which was chosen to bring six trial glasses near their measured densities. So fast a quench leaves more disorder than a real glass has, and the composition may really crystallise or unmix.", "cell": "Number 5 of 6. One cell's values scatter about the glass's.", "atoms_in_the_cell": {"As": 28, "Ge": 15, "S": 45, "Te": 10}, "structure": {"method": "A learned potential's quench, last relaxed in r²SCAN+rVV10 by our DFT code.", "cubic_cell_side_angstrom": 13.879, "positions_angstrom": {"As": [[4.55, 10.31, 0.56], [10.38, 6.97, 9.79], [10.16, 10.37, 1.04], [12.92, 1.55, 7.59], [13.67, 2.67, 10.69], [0.87, 12.68, 10.1], [12.87, 0.61, 5.24], [0.82, 13.61, 7.77], [3.37, 1.08, 6.85], [9.12, 0.68, 12.45], [1.45, 3.3, 12.56], [5.44, 2.09, 5.69], [2.34, 3.38, 2.16], [7.3, 12.3, 1.86], [9.13, 1.86, 5.76], [12.09, 8.83, 1.0], [12.21, 12.64, 2.42], [4.88, 7.35, 7.85], [4.84, 11.93, 2.43], [1.86, 5.03, 7.29], [6.4, 8.34, 9.86], [2.56, 6.73, 5.57], [4.62, 9.77, 7.15], [3.67, 11.84, 12.68], [11.16, 7.37, 13.12], [6.77, 13.67, 12.67], [4.17, 0.12, 1.26], [11.47, 12.24, 0.01]], "Ge": [[3.19, 10.13, 10.96], [3.92, 6.76, 12.05], [5.79, 1.79, 9.18], [11.56, 13.51, 10.26], [6.13, 8.05, 4.48], [1.0, 10.75, 0.82], [8.02, 10.72, 5.74], [4.77, 5.6, 1.5], [11.45, 4.85, 2.4], [0.74, 4.29, 3.87], [4.8, 3.5, 12.24], [10.8, 8.95, 7.05], [13.46, 7.71, 6.96], [6.23, 13.8, 6.52], [12.58, 3.81, 13.81]], "S": [[3.8, 4.89, 10.81], [13.16, 5.61, 1.11], [9.24, 7.63, 7.94], [12.57, 4.4, 11.64], [12.52, 9.04, 8.47], [13.66, 5.68, 7.87], [2.41, 8.02, 11.02], [10.57, 11.24, 3.11], [5.99, 7.49, 11.97], [6.95, 13.82, 8.67], [6.52, 2.49, 11.24], [10.68, 3.31, 0.96], [8.04, 9.21, 4.08], [7.57, 12.79, 5.0], [1.6, 8.52, 6.5], [4.07, 4.45, 3.25], [1.89, 10.84, 9.28], [7.27, 11.63, 13.55], [10.0, 0.02, 0.57], [4.51, 9.51, 4.91], [12.42, 3.85, 4.13], [13.42, 9.8, 13.31], [12.64, 0.95, 11.73], [1.49, 3.39, 5.8], [3.6, 1.37, 9.12], [6.35, 6.68, 6.24], [11.93, 7.97, 5.36], [1.0, 6.5, 3.93], [0.14, 11.28, 2.77], [6.1, 7.26, 2.3], [11.06, 0.41, 8.26], [1.75, 12.54, 13.58], [12.75, 11.66, 10.3], [5.3, 10.31, 10.16], [6.04, 4.35, 0.07], [0.23, 2.21, 0.28], [10.05, 11.01, 6.62], [9.64, 12.81, 11.14], [3.27, 1.93, 12.69], [6.81, 10.36, 7.54], [10.07, 6.54, 2.83], [10.74, 0.71, 4.55], [4.18, 12.88, 6.45], [2.65, 9.4, 1.35], [3.09, 6.31, 0.22]], "Te": [[13.33, 12.04, 6.25], [9.75, 8.91, 11.5], [8.2, 3.03, 3.67], [9.81, 3.13, 9.45], [6.82, 1.04, 1.32], [9.04, 6.78, 0.65], [6.34, 3.65, 7.52], [8.45, 5.32, 10.46], [10.44, 3.86, 6.89], [2.71, 1.01, 3.23]]}}, "density": {"method": "The volume that VASP's r²SCAN+rVV10 gave after the learned potential's quench.", "known_error": "It was about 4% under the measured density in 32 chalcogenide glasses and films.", "g_per_cm3": 3.67}, "thermal_conductivity": {"method": "Calculated by the harmonic theory of Allen and Feldman, in r²SCAN+rVV10 without spin, by our plane-wave PAW DFT code. That relaxed the cell's atoms again at its volume, to 0.003 eV/Å, and found its force constants by perturbation theory, at 300 eV and Γ. They were interpolated to 4×4×4 wavevectors, with the long-ranged forces of the Born charges. A mode's diffusivity sums its couplings to the others by the heat flux, and we gave that sum's delta function a Gaussian's standard deviation of 0.55 meV, which is four spacings of the lower half of the modes. The modes have Bose–Einstein statistics, and the structure is frozen at every temperature. Anharmonicity, the long free paths of sound waves, any electrons' heat and a film's interfaces are left out.", "known_error": "It usually reads low, and it failed its check on changes. For about 35 chalcogenide glasses and films at room temperature, it gave a median of about 0.75 of the measured value, and 0.6 to 1.15 for eight in ten. Most bulk selenides read about 0.7, as did Ge₂Sb₂Te₅, the best-measured film, while one laboratory's films and two Te-rich glasses mostly read high. It followed the changes among bulk Ge–Ga–Se glasses, but among like tellurides it did worse than assuming none. Other temperatures are unchecked, and many such glasses soften or crystallise below 600 K.", "at_300_k_w_per_m_k": 0.164, "along_x_y_and_z_at_300_k_w_per_m_k": [0.163, 0.165, 0.163], "by_temperature_w_per_m_k": {"100 K": 0.137, "150 K": 0.15, "200 K": 0.157, "250 K": 0.161, "300 K": 0.164, "400 K": 0.166, "500 K": 0.168, "600 K": 0.168}}, "dielectric_response": {"method": "Perturbation theory in r²SCAN+rVV10 by our DFT code, on one shifted k-point, with the ions' part from the harmonic modes at Γ. One soft mode can dominate that part in a cell.", "known_error": "These weren't checked against measurements, and defect levels in a quenched cell's gap can inflate them. In 99 chalcogenide cells the electronic constant was a median 6% above that of a method in VASP, and the static one 9%.", "electronic_dielectric_constant": 7.66, "static_dielectric_constant": 11.6, "mean_born_charges_e": {"As": 1.06, "Ge": 2.76, "S": -1.47, "Te": -0.47}}, "run_times": ["r²SCAN+rVV10 relaxation, perturbation theory with a field and Allen–Feldman sums in our DFT code (98 atoms): 686 s on 16 vCPUs (AMD EPYC)."]}